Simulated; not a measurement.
{"formula": "VAs", "space_group": "I4_1md", "property": "relaxed structure and formation energy", "method": {"name": "r²SCAN", "program": "dft", "known_error": "On magnetic metals in our tests, it missed measured formation enthalpies by 0.08 eV per atom and volumes by 2% on average. Its competing phases and elements may have used any of our builds. Put on one zero, their energies agreed within 0.13 meV per atom in nine of ten, but about one magnetic run in fifty ended in another state."}, "notes": ["A learned potential took the relaxation's first steps, and DFT finished it. No distortion of lower symmetry was looked for, except any that an order of spins or orbitals brings, so the crystal may be unstable against one.", "The hull is built from a list of measured and predicted phases of these elements, in the same method. Most of those were relaxed by a learned potential and then loosely by DFT, which in a few left the potential's cell as it was.", "In our tests the cohesive energies of 22 transition metals missed by 0.4 eV per atom on average, and a compound carries its elements' errors in proportion.", "The formation energy is relative to bcc V and black As (not its usual form)."], "caution": "Some of these results are doubtful; see the notes after them.", "values": {"formation_energy_eV_per_atom": -0.537, "energy_above_hull_meV_per_atom": 121, "cohesive_energy_eV_per_atom": 4.31, "band_gap_eV": 0.0, "states_at_fermi_level_per_eV_per_atom": 0.19, "unenhanced_sommerfeld_coefficient_mJ_per_K2_per_mol_of_atoms": 0.46, "density_g_per_cm3": 6.87, "volume_Å3_per_atom": 15.21, "magnetic_order": "antiferromagnetic", "kind_of_order_is_decided_in_this_method": true, "net_moment_μB_per_formula_unit": 0.0, "dimensions_of_bonding": 3, "is_polar": true, "nearest_neighbours_Å": {"V–As": 2.5}, "neighbours": {"V": "6 As (2 at 2.50 and 4 at 2.51 Å) and 8 V (4 at 3.25 and 4 at 3.29 Å) [VAs₆ trigonal prism]", "As": "6 V (2 at 2.50 and 4 at 2.51 Å)"}, "lowest_mixture_of_other_formulas": [{"formula": "V4As3", "space_group": "C2/m", "share_of_atoms": 0.7, "formation_energy_eV_per_atom": -0.629, "structure_is_from": "the Materials Project"}, {"formula": "VAs2", "space_group": "C2/m", "share_of_atoms": 0.3, "formation_energy_eV_per_atom": -0.431, "structure_is_from": "the Materials Project"}], "energy_above_that_mixture_meV_per_atom": 33}, "measured": ["Measured on VAs (Pnma): band gap 0 eV (metallic, no gap).", "Measured on VAs (Pnma): density 6.28 g/cm³."], "structure": {"cell": {"a": 3.294, "c": 11.213}, "sites": [["V", "4a", 0, 0, 0], ["As", "4a", 0, 0, 0.4174]], "relaxed_in": "r²SCAN", "before_relaxation": {"source": "a calculated one from the Alexandria database", "space_group": "I4_1md", "cell": {"a": 3.314, "c": 11.082}, "sites": [["V", "4a", 0, 0, 0], ["As", "4a", 0, 0, 0.4186]]}}, "notes_on_the_results": {"notes": ["The states at the Fermi level are averaged over about 0.1 eV. Its bands overlap so little that this average may be what gives it most of them, so they and the Sommerfeld coefficient are only rough.", "Through its 6 As, V shares faces with 2 V, edges with 6 V, and corners with 12 V (V–As–V 135 to 137°).", "The crystal lies 121 meV per atom above another structure of this formula, one from the Materials Project in space group Cmcm. That structure has a formation energy of −0.658 eV per atom and 16.4 Å³ per atom, and is listed with 8 atoms in its primitive cell. On its own mesh of k-points, that structure's gap is zero in r²SCAN (a full calculation may find another magnetic order, and a gap that differs by about 1 eV).", "The relaxed crystal is itself among the listed phases, one built by analogy with a form of NbAs.", "DFT often gives a metal weak moments that the real one lacks, so this one's may not be real.", "It has no gap, as the valence and conduction bands overlap, by at least 0.14 eV.", "Its bands, in r²SCAN, touch or overlap only slightly, and that functional can close a real gap."]}, "run_times": {"relaxation_and_ground_state": ["The learned potential PET-OMat, first guess at the structure, which DFT may not use (4 atoms): 14 s on 4 vCPUs (AMD EPYC).", "r²SCAN single point, 10 runs: from 5 s (4 atoms, 512 k-points, light settings) to 44 s (8 atoms, 288 k-points, spin-polarised, light settings) on 4 vCPUs (Intel Xeon), summing to 3.5 min.", "r²SCAN relaxation, 2 runs (4 atoms, 800 k-points): 18 s (5 steps) and 29 s (6 steps) on 4 vCPUs (Intel Xeon).", "r²SCAN relaxation, 3 runs (4 atoms): from 7 s (3,456 k-points, 4 steps) to 52 s (3,456 k-points, spin-polarised, 5 steps) on 16 vCPUs, summing to 93 s.", "r²SCAN single point with band energies, 5 runs (4 atoms, 3,456 k-points, spin-polarised): from 17 s (bands at 54 k-points) to 37 s (bands at 987 k-points) on 16 vCPUs, summing to 2.3 min.", "Together these used 79 vCPU-minutes."]}}